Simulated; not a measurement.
{"material": "bilayer Nb₂PdTe₆", "family": "van der Waals bilayers", "design": {"layer": "Nb2PdTe6"}, "joint": "bilayer Nb₂PdTe₆", "method": "Two layers in vacuum, at 0 K, with their atoms and lattice relaxed in r²SCAN+rVV10 (PAW, 500 eV, and 700 eV for the lattice). They are also pressed up to 1.2 Å closer and relaxed again, and the lower minimum is kept. Stiffnesses are those between the layers' centres of mass, with each plane of atoms free to move as a whole, and that for shear is the mean of two directions. The parted layers keep the joint's lattice. Where a crystal has two unlike gaps that alternate, only one is calculated. Band gaps are found on a k-mesh, where any spin–orbit shift is r²SCAN's, and any shift to HSE06 is interpolated from a mesh that may be coarser. Energies and forces have no spin–orbit coupling or dipole correction. No other stacking, magnetic order or charge-density wave is sought.", "check_against_measurements": {"summary": "Against the shear modes of few-layer graphene, hBN and 18 stacks of chalcogenides, measured by Raman scattering or pump and probe, the mean shear stiffness was 38% off in a change between two of them, and it met the check's bar only without Bi₂Te₃ (Zhao et al., 2014), which had been set aside beforehand. It was too low in every case, and by 26 to 62% in the tellurides, among them MnBi₂Te₄ (Bartram et al., 2022), the only magnet or ternary, and one crystal's softer direction was threefold off (Froehlicher et al., 2017). Against breathing modes the normal stiffness was too low in 17 of 20 crystals, and most of its error is from Bi₂Te₃ and MnBi₂Te₄, whose measurements others contradict. The gap was 0.15 Å wider on average than 26 bulk crystals' (Crystallography Open Database), or 0.08 Å without the four whose outermost atoms are pnictogens. The work of separation missed its bar, and at 0.19 J/m² off in a change did no better than predicting none.", "properties": {"shear stiffness": {"bar": "met", "least_change_taken_as_resolved": "40%"}, "normal stiffness": {"bar": "missed, with an error in a change of 76% on all 20 crystals, against a bar of 28%, and 104% for predicting no change", "least_change_taken_as_resolved": "80%"}, "gap between the layers": {"bar": "missed, with an error in a change of 0.33 Å, against a bar of 0.15, and 0.64 for predicting no change", "least_change_taken_as_resolved": "0.35 Å"}}, "failed": {"work of separation": "an error in a change of 0.19 J/m², against a bar of 0.10 and 0.19 for predicting no change"}}, "start": "The layers began as they lie in a library's structure of the crystal, which a learned potential had relaxed. The library doesn't list that structure as measured. Their gap began at 2.78 Å. Once relaxed, they were pressed 1.2 Å closer and relaxed again, which led to the same energy, within 0.002 J/m².", "spins": "The calculation has no spin polarisation.", "k_mesh": [15, 6], "values": {"normal_stiffness_GPa_per_nm": 55.0, "breathing_mode_per_cm": 25.4, "breathing_mode_share_of_rigid_motion": 0.97, "shear_stiffness_GPa_per_nm": 22.0, "shear_modes_per_cm": [15.5, 16.0], "gap_between_outermost_nuclei_angstrom": 2.604, "nearest_atoms": "Te–Te", "nearest_distance_angstrom": 3.77, "work_of_separation_J_per_m2": 0.363, "rigid_pull_angstrom_and_J_per_m2": [[-0.3615, 0.0524], [-0.1815, 0.0113], [-0.0015, 0.0], [0.1785, 0.008], [0.3585, 0.0275], [0.5385, 0.0534], [0.7185, 0.0819], [0.8985, 0.1107], [1.0785, 0.1384]], "one_layer_as_it_lies_in_the_joint": {"method": "r²SCAN+rVV10 without spin–orbit coupling", "band_gap_eV": 0}, "bilayer": {"method": "r²SCAN+rVV10 without spin–orbit coupling", "band_gap_eV": 0}}, "structure_before_relaxing": {"lattice_angstrom": [[3.6094, 0.0, 0.0], [-1.8047, 10.1779, 0.0], [0.0, 0.0, 25.92]], "symbols": ["Nb", "Pd", "Te", "Te", "Te", "Te", "Nb", "Te", "Te", "Nb", "Pd", "Te", "Te", "Te", "Te", "Nb", "Te", "Te"], "positions_angstrom": [[1.805, 6.067, 9.062], [0.0, 9.021, 9.466], [0.0, 4.085, 7.997], [0.0, 6.91, 11.073], [0.0, 7.424, 7.362], [1.805, 3.778, 10.934], [0.0, 1.797, 9.87], [1.805, 0.953, 7.859], [1.805, 0.44, 11.57], [0.0, 7.224, 16.05], [0.0, 0.0, 16.454], [1.805, 5.242, 14.986], [1.805, 8.067, 18.061], [1.805, 8.581, 14.35], [0.0, 4.936, 17.923], [1.805, 2.954, 16.858], [0.0, 2.111, 14.847], [0.0, 1.597, 18.558]], "layer": [0, 0, 0, 0, 0, 0, 0, 0, 0, 1, 1, 1, 1, 1, 1, 1, 1, 1]}, "structure": {"lattice_angstrom": [[3.5675, 0.0001, 0.0], [-1.7836, 10.1039, 0.0], [0.0, 0.0, 25.92]], "symbols": ["Nb", "Pd", "Te", "Te", "Te", "Te", "Nb", "Te", "Te", "Nb", "Pd", "Te", "Te", "Te", "Te", "Nb", "Te", "Te"], "positions_angstrom": [[1.784, 6.057, 9.125], [0.0, 8.981, 9.566], [0.0, 4.088, 8.102], [0.0, 6.876, 11.145], [0.0, 7.436, 7.441], [1.784, 3.771, 11.015], [0.0, 1.81, 9.967], [1.784, 0.96, 7.959], [1.784, 0.46, 11.659], [0.0, 7.145, 15.954], [0.0, -0.026, 16.356], [1.784, 5.184, 14.906], [1.784, 7.995, 17.962], [1.784, 8.495, 14.263], [0.0, 4.867, 17.82], [1.784, 2.898, 16.796], [0.0, 2.079, 14.776], [0.0, 1.519, 18.48]], "layer": [0, 0, 0, 0, 0, 0, 0, 0, 0, 1, 1, 1, 1, 1, 1, 1, 1, 1]}, "run_times": ["r²SCAN+rVV10 relaxation of the lattice in the DFT code, 2 runs (18 atoms): 404 to 667 s each on 16 vCPUs (AMD EPYC).", "r²SCAN+rVV10 relaxation, 3 runs (9 to 18 atoms): 23 to 116 s each on 16 vCPUs (AMD EPYC).", "r²SCAN+rVV10 single points, 12 runs (18 atoms): 81 to 1,170 s each on 16 vCPUs (AMD EPYC, Intel Xeon).", "r²SCAN+rVV10 band edges, 2 runs (9 to 18 atoms): 52 to 76 s each on 16 vCPUs (AMD EPYC, Intel Xeon)."]}